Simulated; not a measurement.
{"formula": "CoGaAlS4", "space_group": "P4_122", "property": "electric field gradients and quadrupole couplings", "method": {"name": "r²SCAN", "program": "dft", "known_error": "In our tests on 74 crystals, none a known magnet or with a U, 83 quadrupole couplings lay typically 10% from the measured ones, but small ones can be far off, and in four salts with nearly degenerate d orbitals Fe's Mössbauer splittings were mostly 1.6 to 3 times too large."}, "notes": ["The gradients are for atoms at rest. Vzz is the tensor's principal value of largest size. A coupling is the size of eQVzz/h, for the isotope's tabulated quadrupole moment Q (Stone, IAEA, INDC(NDS)-0833, 2021). A site's number counts its element's sites in the structure's order.", "The gradients are those of the magnetic state, whose order, uneven filling of the orbitals or slight distortion can give a site a gradient or an asymmetry that the structure's symmetry forbids. Where it makes a site's atoms differ, the largest is given. An NQR line leaves out the hyperfine field of that order, which would split it.", "The remaining notes are on the crystal's structure and ground state.", "r²SCAN can choose the wrong magnetic order, or give one to a crystal that really has none."], "caution": "Some of these results are doubtful; see the notes after them.", "values": {"sites": {"Co": {"Vzz_1e21_V_per_m2": -11.8, "asymmetry": 0.33, "isotope": "59Co", "quadrupole_coupling_size_MHz": 120, "highest_NQR_line_MHz": 25.4}, "Ga": {"Vzz_1e21_V_per_m2": -1.45, "asymmetry": 0.95, "isotope": "69Ga", "quadrupole_coupling_size_MHz": 6.0, "highest_NQR_line_MHz": 3.43}, "Al": {"Vzz_1e21_V_per_m2": -0.166, "asymmetry": 0.38, "Vzz_axis": "at 49° to its shortest bond (to S)", "isotope": "27Al", "quadrupole_coupling_size_MHz": 0.589, "highest_NQR_line_MHz": 0.172}, "S1": {"Vzz_1e21_V_per_m2": 9.29, "asymmetry": 0.23, "isotope": "33S", "quadrupole_coupling_size_MHz": 15.6, "highest_NQR_line_MHz": 7.87}, "S2": {"Vzz_1e21_V_per_m2": 8.88, "asymmetry": 0.32, "isotope": "33S", "quadrupole_coupling_size_MHz": 14.9, "highest_NQR_line_MHz": 7.58}}}, "structure": {"cell": {"a": 7.082, "c": 9.965}, "sites": [["Co", "4a", 0, 0.2443, 0], ["Ga", "4c", 0.2531, 0.2531, 0.375], ["Al", "4b", 0.5, 0.244, 0], ["S", "8d", 0.0138, 0.2531, 0.7565], ["S", "8d", 0.2529, 0.479, 0.9909]], "relaxed_in": "r²SCAN", "starting_structure": "a calculated one from the Open Quantum Materials Database"}, "ground_state": {"method": "r²SCAN", "program": "dft", "energy_above_hull_meV_per_atom": 45, "magnetic_order": "antiferromagnetic"}, "notes_on_the_results": {"notes": ["By Löwdin's projections, Al's p orbital along the axis of Vzz holds 0.58 electrons, and the two across it 0.57 each on average. These counts move charge from anions to cations, so they compare only between sites with like neighbours, and to about 0.03 electron. In our tests an imbalance of under 0.2 electron followed the gradient poorly.", "Where the asymmetry is near 1, Vzz's sign and axis say little.", "The remaining notes are on the crystal's structure and ground state.", "Without a U, the gap in r²SCAN of a compound with moments on an open d shell can be several times too narrow."]}, "run_times": {"this_property": ["r²SCAN single point with electric field gradients (56 atoms, 36 k-points, spin-polarised): 1.9 min on 16 vCPUs (AMD EPYC).", "r²SCAN single point (56 atoms, 36 k-points, spin-polarised): 2.3 min on 16 vCPUs (AMD EPYC).", "Together these used 68 vCPU-minutes."]}}